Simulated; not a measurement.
{"formula": "C15H17ClN2", "space_group": "P-1", "property": "refractive index and optical absorption", "method": {"name": "r²SCAN+rVV10 by independent particles, moved to HSE06's gap, without excitons, local fields, phonons or spin–orbit coupling", "program": "dft", "known_error": "In our tests on three crystals of molecules or rare-gas atoms the refractive index was 6 to 9% too high, partly because their relaxed cells are denser than the measured ones."}, "notes": ["Local fields, which are strong in a molecule or a molecular ion, would lower the index most along its bonds, and can halve the birefringence.", "The onsets rest on HSE06's gap, which is too narrow in such crystals, and leave out excitons, which lower a real edge and so take back much of that error, or reverse it. In our two tests, that gap lay 0.3 and 0.4 eV above the measured edge of absorption.", "Coordinates of k are in the reciprocal axes of the conventional cell.", "The remaining notes are on the crystal's structure and ground state.", "In a crystal of molecules, the gap in r²SCAN+rVV10 was typically 35 to 45% narrower than by G₀W₀ in our tests."], "structure": {"cell": {"a": 7.403, "b": 8.881, "c": 9.925, "alpha": 94.34, "beta": 97.01, "gamma": 104.07}, "sites": [["C", "2i", 0.005, 0.2191, 0.0828], ["C", "2i", -0.003, 0.0474, 0.716], ["C", "2i", 0.0341, 0.8001, 0.7692], ["C", "2i", 0.0488, 0.2041, 0.6942], ["C", "2i", 0.1326, 0.969, 0.7606], ["C", "2i", 0.1356, 0.6834, 0.715], ["C", "2i", 0.1551, 0.2107, 0.3245], ["C", "2i", 0.1566, 0.364, 0.0696], ["C", "2i", 0.2397, 0.2812, 0.7213], ["C", "2i", 0.3225, 0.0155, 0.4029], ["C", "2i", 0.3231, 0.4867, 0.3683], ["C", "2i", 0.3205, 0.0479, 0.7908], ["C", "2i", 0.3271, 0.3373, 0.2989], ["C", "2i", 0.3413, 0.3484, 0.1465], ["C", "2i", 0.3742, 0.2059, 0.7706], ["H", "2i", 0.0549, 0.7359, 0.3439], ["H", "2i", 0.0466, 0.1169, 0.0421], ["H", "2i", 0.059, 0.5631, 0.7214], ["H", "2i", 0.121, 0.4695, 0.11], ["H", "2i", 0.1318, 0.234, 0.4308], ["H", "2i", 0.1518, 0.6964, 0.6084], ["H", "2i", 0.1691, 0.3732, 0.9621], ["H", "2i", 0.2752, 0.7028, 0.7739], ["H", "2i", 0.2815, 0.016, 0.5058], ["H", "2i", 0.2833, 0.4024, 0.7016], ["H", "2i", 0.3409, 0.9007, 0.3712], ["H", "2i", 0.3738, 0.2418, 0.105], ["H", "2i", 0.426, 0.9885, 0.8269], ["H", "2i", 0.458, 0.0998, 0.4076], ["H", "2i", 0.4539, 0.3112, 0.3504], ["H", "2i", 0.4578, 0.4465, 0.1341], ["H", "2i", 0.5215, 0.2681, 0.7892], ["N", "2i", 0.1829, 0.0531, 0.3048], ["N", "2i", 0.3215, 0.6053, 0.4239], ["Cl", "2i", 0.2119, 0.7854, 0.0264]], "relaxed_in": "r²SCAN+rVV10", "starting_structure": "a measured one from the Crystallography Open Database"}, "values": {"refractive_index_at_long_wavelengths": 1.73, "electronic_permittivity": 2.99, "refractive_index_at_589_nm": 1.76, "refractive_index_at_589_nm_by_polarisation": {"at 16° from c": 1.63, "at 31° from b": 1.8, "at 48° from a": 1.85}, "birefringence_at_long_wavelengths": 0.19, "birefringence_at_589_nm": 0.218, "abbe_number": 30, "onset_of_direct_absorption_at_1_per_μm_eV": 4.53, "onset_above_band_gap_eV": 0.11, "onset_of_direct_absorption_at_10_per_μm_eV": 4.64, "direct_absorption_at_589_nm_per_μm": 0, "efficiency_of_an_ideal_solar_cell_0.5_μm_thick_by_direct_absorption_percent": 0.0}, "ground_state": {"method": "r²SCAN+rVV10", "program": "dft", "energy_above_hull_meV_per_atom": 191, "magnetic_order": "none"}, "notes_on_the_results": {"notes": ["Every transition is moved up by 0.83 eV, which makes the least direct gap 4.43 eV, as in HSE06. That is also its band gap, to within 0.02 eV.", "The transition across r²SCAN+rVV10's least direct gap, at the zone-boundary point k = (0.5, −0.5, 0), is forbidden or nearly so: its Kane energy 2|p|²/m is under 0.01 eV. The first transition at that point whose mean Kane energy is 1 eV or more lies 0.26 eV higher.", "Some polarisation reaches 1 per μm at 4.48 eV, and at 4.69 eV all of them do, a spread of 0.21 eV. The first polarisation lies at 38° from a and the last at 25° from c, 83° apart.", "Up to 11 eV, the mean ε₂, smoothed by 0.1 eV, has peaks of 2.8 at 5.0 eV, 2.2 at 6.1 eV, 2.5 at 8.8 eV and 2.2 at 9.7 eV.", "The remaining notes are on the crystal's structure and ground state.", "Its volume ends 5% smaller than in the measured structure from which it began. The calculation leaves out thermal and zero-point expansion."]}, "run_times": {"this_property": ["HSE06 single point with band energies (70 atoms, 12 k-points, bands at 6 k-points): 40 s on 32 vCPUs (Intel Xeon).", "r²SCAN+rVV10 single point with independent-particle optics (70 atoms, 36 k-points, 253 bands, k·p interpolation between the k-points): 91 s on 16 vCPUs (Intel Xeon).", "r²SCAN+rVV10 single point with independent-particle optics (70 atoms, 36 k-points, 1 k-point for the optics, 102 empty bands): 65 s on 16 vCPUs (Intel Xeon).", "Together these used 63 vCPU-minutes."]}}